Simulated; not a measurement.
{"formula": "KFeO2", "space_group": "Pbca", "property": "relaxed structure and ground state", "method": {"name": "r²SCAN0", "program": "dft", "in_general": "The crystal is relaxed with density functional theory in a plane-wave PAW code, using r²SCAN0, a hybrid of r²SCAN with a quarter of exact exchange, with spin. DFT starts from a learned potential's guess (PET-MAD or PET-OMat) where that lies near the starting structure, and from the starting structure too where the guess goes far. A few collinear magnetic orders are tried wherever a moment survives, and the relaxation keeps the starting symmetry unless such an order lowers it. All this is at 0 K, for perfectly ordered crystals, without zero-point energy, spin–orbit coupling, a Hubbard U or long-range dispersion forces. Here r²SCAN relaxes each crystal first and searches its magnetic orders. r²SCAN0 then relaxes it again on a coarser k-mesh, and its energy is corrected to the usual mesh by the change that r²SCAN shows between the two. In HSE06, where we tested it, that leaves an error of about 2 meV per atom in an insulator, and up to 20 in a metal. Where both functionals give a crystal no moments and a gap of over 0.15 eV, and r²SCAN shows that the coarser mesh displaces its structure, that is corrected in the same way."}, "structure": {"cell": {"a": 5.575, "b": 11.181, "c": 15.851}, "sites": [["K", "8c", 0.206, 0.2337, 0.1832], ["K", "8c", 0.2407, 0.0128, 0.5602], ["Fe", "8c", 0.2221, 0.2355, 0.4349], ["Fe", "8c", 0.2655, 0.5095, 0.8104], ["O", "8c", 0.055, 0.5208, 0.214], ["O", "8c", 0.0644, 0.698, 0.0116], ["O", "8c", 0.1447, 0.5923, 0.3976], ["O", "8c", 0.1738, 0.1667, 0.8422]], "relaxed_in": "r²SCAN0", "starting_structure": "a measured one from the Crystallography Open Database", "before_relaxation": {"space_group": "Pbca", "cell": {"a": 5.577, "b": 11.227, "c": 15.89}, "sites": [["K", "8c", 0.184, 0.238, 0.18], ["K", "8c", 0.242, 0.008, 0.572], ["Fe", "8c", 0.215, 0.237, 0.435], ["Fe", "8c", 0.243, 0.506, 0.817], ["O", "8c", 0.068, 0.519, 0.216], ["O", "8c", 0.091, 0.711, 0.017], ["O", "8c", 0.157, 0.584, 0.404], ["O", "8c", 0.218, 0.169, 0.839]]}}, "values": {"volume_Å3_per_atom": 15.44, "density_g_per_cm3": 3.41, "formation_energy_eV_per_atom": -1.991, "band_gap_eV": 6.08, "least_direct_gap_eV": 6.08, "magnetic_order": "antiferromagnetic", "net_spin_moment_μB_per_formula_unit": 0.0, "largest_atomic_spin_moment_μB": 3.82}, "measured": ["Measured at an unlisted temperature: a = 5.577 Å, b = 11.227 Å and c = 15.890 Å (Tomkowicz and Szytuła, Journal of Physics and Chemistry of Solids 38, 1117, 1977; COD 1530885). The relaxed volume is 0.7% smaller. In the measured cell, the relaxed fractional coordinates put every atom within 0.26 Å of its measured place. One K atom's nearest neighbours in the measured crystal include O at 2.82 Å, and in the relaxed one those two lie 3.19 Å apart, while another O has come from 3.17 to 2.86 Å."], "notes_on_the_results": {"notes": ["Relaxed KFeO₂: space group Pbca, 64 atoms in the primitive cell, 15.44 Å³ per atom, 3.41 g/cm³", "Neighbours: K1 has 8 O at 2.76 to 3.36 Å and 1 Fe at 3.28 Å [1 more O at 3.52 Å]. K2 has 6 O (5 at 2.63 to 2.91 and 1 at 3.34 Å), 1 Fe at 3.19 Å and 4 K at 3.31 to 3.48 Å [2 more O at 3.50 to 3.59 Å]. Fe1 and Fe2 have 4 O at 1.85 to 1.86 Å [FeO₄ tetrahedron, angles 107 to 114°]. O1 has 2 Fe at 1.86 Å (131° apart) and 4 K (2 at 2.68 to 2.77 and 2 at 3.23 to 3.36 Å). O2 and O3 have 2 Fe at 1.86 Å (131 to 139° apart) and 3 K at 2.63 to 3.03 Å. O4 has 2 Fe at 1.85 and 1.86 Å (138° apart) and 4 K at 2.76 to 3.34 Å. The shortest Fe–Fe distance is 3.38 Å.", "DFT ends in this structure both from the starting structure and from a learned potential's guess. Those two relaxations were in r²SCAN, from whose result r²SCAN0 went on.", "Formation energy: −1.991 eV per atom, from bcc K (space group Im-3m), ferromagnetic bcc Fe (space group Im-3m) and O₂ molecules.", "Magnetism: antiferromagnetic, with no net moment. Spins are opposed in all of the Fe2–Fe2 pairs at 3.38 Å and in all of the Fe1–Fe2 pairs at 3.39 Å. The spins form alternating (120) layers, 2.0 Å apart. The moments within atomic spheres, whose radii are about 0.4 of each atom's shortest bond and so grow with it, are Fe1 ±3.81, Fe2 ±3.82 μB. r²SCAN searched the magnetic orders from 85 collinear starts, and its best with opposed spins was then relaxed in r²SCAN0, as were parallel spins. In r²SCAN0 it lies 250 meV per Fe below them. In r²SCAN itself, the best order with opposed spins lies 449 meV per Fe below parallel spins.", "r²SCAN had relaxed the crystal to 15.44 Å³ per atom.", "Band gap (r²SCAN0): 6.08 eV, direct, at Γ. The valence bands are as high at the zone-boundary point k = (0.5, 0, 0), to within 0.01 eV. On this structure r²SCAN's gap is 2.77 eV, and direct, at the zone-boundary point k = (0.5, 0, 0). Here k is in the reciprocal axes of the conventional cell."]}, "run_times": {"this_calculation": ["The learned potential PET-OMat, first guess at the structure, which DFT may not use (64 atoms): 15 s on 4 vCPUs (AMD EPYC).", "r²SCAN single point, 90 runs (64 atoms, spin-polarised): from 11 s (6 k-points, light settings) to 2.0 min (48 k-points) on 16 vCPUs, summing to 42 min.", "r²SCAN single point, 3 runs (64 atoms): from 18 s (6 k-points, light settings) to 30 s (2 k-points, spin-polarised) on 4 vCPUs (AMD EPYC), summing to 77 s.", "r²SCAN relaxation, 3 runs (64 atoms, 8 k-points, spin-polarised): from 46 s to 88 s (both of those: 6 steps) on 16 vCPUs, summing to 3.3 min.", "r²SCAN0 single point, 2 runs (64 atoms, 2 k-points, spin-polarised): 58 to 80 s each on 16 vCPUs.", "PBEsol+U single point, 2 runs (64 atoms, 4 k-points, spin-polarised): 26 to 33 s each on 4 vCPUs (AMD EPYC).", "r²SCAN0 single point, 2 runs (64 atoms, 2 k-points, spin-polarised): 8.5 to 15 min each on 16 vCPUs.", "r²SCAN0 relaxation, 2 runs (64 atoms, 2 k-points, spin-polarised): 2.1 min (4 steps) and 2.2 min (5 steps) on 16 vCPUs (Intel Xeon).", "r²SCAN single point with band energies, 3 runs (64 atoms, 48 k-points, spin-polarised): from 2.8 min (bands at 20 k-points) to 5.8 min (bands at 40 k-points) on 16 vCPUs (Intel Xeon), summing to 12 min.", "r²SCAN0 single point with band energies (64 atoms, 6 k-points, bands at 3 k-points, spin-polarised): 2.8 min on 32 vCPUs (AMD EPYC).", "Together these used 25 vCPU-hours."]}}